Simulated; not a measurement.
{"formula": "Li5MnBr8", "space_group": "Cmmm", "property": "altermagnetism and spin splitting", "method": {"name": "r²SCAN+U (U = 1.7 eV on Mn)", "program": "dft", "known_error": "Its classing of a given order agreed with a second analysis for all 137 antiferromagnets in our tests, so it is as sure as the calculated order and structure."}, "notes": ["These values belong to the calculated collinear order, which may well not be the real one, and another order would have others.", "The remaining notes are on the crystal's structure and ground state.", "In our tests on five chlorides and bromides, the gap in r²SCAN with a U was up to 1.5 eV too narrow.", "r²SCAN+U can choose the wrong magnetic order, or give one to a crystal that really has none."], "caution": "The crystal's structure or ground state is in some doubt; see the notes after the results.", "structure": {"cell": {"a": 7.633, "b": 11.31, "c": 7.593}, "sites": [["Li", "2a", 0, 0, 0], ["Li", "8m", 0.25, 0.25, 0.2442], ["Mn", "2d", 0, 0, 0.5], ["Br", "4i", 0, 0.2496, 0], ["Br", "4j", 0, 0.243, 0.5], ["Br", "8o", 0.2329, 0, 0.2661]], "relaxed_in": "r²SCAN+U (U = 1.7 eV on Mn)", "starting_structure": "a guess, made by putting other elements into a structure that a learned potential had relaxed, and scaling its cell"}, "values": {"is_altermagnet": false, "largest_spin_moment_within_a_sphere_μB": 4.04}, "ground_state": {"method": "r²SCAN+U", "program": "dft", "energy_above_hull_meV_per_atom": 25, "magnetic_order": "antiferromagnetic", "kind_of_order_is_decided_in_this_method": false}, "notes_on_the_results": {"notes": ["In the calculated order, spins are opposed in half of the Mn–Mn pairs at 6.82 Å and in none at 7.59 Å. The real crystal's pattern can be another.", "It isn't an altermagnet, since a translation takes one spin's atoms to the other's, which makes the two spins' bands the same at every k-point. None of the orders that were searched is one.", "The remaining notes are on the crystal's structure and ground state.", "The magnetic order is undecided, since the lowest states are too close to rank with confidence.", "The gap depends on the order: in r²SCAN+U and on the same k-points, another state, with a net moment of 4.0 μB per formula unit, has a gap that is 0.13 eV narrower."]}}